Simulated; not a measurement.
{"series": "On bare wurtzite ZnO(10-10), one Zn atom takes one SCH₃ after another", "what_changes": "their number", "about": "These values are gathered from the members' own records, and the series may have further members that aren't given here. A pair of members is compared in the methods that have both. The methods disagree on it if two put it in opposite orders, each by more than any stated margin, and it's otherwise too close to tell if one is within that margin. Signs are counted likewise. A percentage is null where the mean size is within the margin. Agreement between methods doesn't show that they're right.", "quantities": [{"quantity": "the energy to take up the last ligand from its acid, in eV", "methods_and_checks": ["A model of a step in thermal atomic layer etching. Materials and reagents are varied systematically, so this pair needn't be a known or workable etch. Each value is the energy of its equation's right side less the left, so a large positive one is a very unfavourable step. What isn't in square brackets is a gas. Each gas is the one written molecule, though some would condense or form dimers, as those of Al and Ga do strongly. Plane-wave PAW DFT, with no zero-point terms. Learned potentials proposed the structures, r²SCAN+rVV10 converged them, and any other method is a single point on those. RPBE has no dispersion term, so can put a state that dispersion binds, as it does a large adsorbed molecule, far too high. This sort missed our check against whether acetylacetone etches oxide powders continuously, a little or not at all, which tests only an order. Over 9 cases, the energy of an atom's whole removal from one flat face in r²SCAN+rVV10 put 7 of 20 like pairs (35%) in the measured order, where the mark was 75% and chance gives 50%. So these energies alone don't tell which oxides an acid etches. No other acid was tested. Split afterwards, 4 of 6 pairs of one valence were right, but only 3 of the other 14. The likely reason is that these energies lack the entropy of the gas that is used up, and so favour a metal that takes more ligands. With two or more ligands on the atom, one search alone can miss a far lower form. "], "members": [{"member": "1", "note": "[surface] + CH₃SH → [Zn with 1 SCH₃, 1 H].", "r²SCAN+rVV10": -2.03, "HSE06-D3(BJ)": -2.09, "rev-vdW-DF2": -1.86, "RPBE": -1.32, "ωB97M-V": -2.03}, {"member": "2", "note": "[Zn with 1 SCH₃, 1 H] + CH₃SH → [Zn with 2 SCH₃, 2 H]. With 2 SCH₃, the Zn atom has moved 4.1 Å from its site, and is already partly removed.", "r²SCAN+rVV10": -1.82, "HSE06-D3(BJ)": -1.89, "rev-vdW-DF2": -1.68, "RPBE": -1.22, "ωB97M-V": -1.84}], "agreement": {"margin": 0.03, "all methods but RPBE": {"on_each_member's_sign": {"agree": 2, "disagree": 0}, "on_each_pair's_order": {"agree": 1, "disagree": 0}}, "all methods": {"on_each_member's_sign": {"agree": 2, "disagree": 0}, "on_each_pair's_order": {"agree": 1, "disagree": 0}}, "HSE06-D3(BJ) against r²SCAN+rVV10": {"on_each_member's_sign": {"agree": 2, "disagree": 0}, "on_each_pair's_order": {"agree": 1, "disagree": 0}, "mean_difference": -0.065, "mean_absolute_difference_as_percent_of_the_mean_size": 3.4, "mean_absolute_difference_in_changes_between_members_as_percent_of_their_mean_size": 4.8}, "rev-vdW-DF2 against r²SCAN+rVV10": {"on_each_member's_sign": {"agree": 2, "disagree": 0}, "on_each_pair's_order": {"agree": 1, "disagree": 0}, "mean_difference": 0.155, "mean_absolute_difference_as_percent_of_the_mean_size": 8.1, "mean_absolute_difference_in_changes_between_members_as_percent_of_their_mean_size": 14.3}, "ωB97M-V against r²SCAN+rVV10": {"on_each_member's_sign": {"agree": 2, "disagree": 0}, "on_each_pair's_order": {"agree": 1, "disagree": 0}, "mean_difference": -0.01, "mean_absolute_difference_as_percent_of_the_mean_size": 0.5, "mean_absolute_difference_in_changes_between_members_as_percent_of_their_mean_size": 9.5}, "RPBE against r²SCAN+rVV10": {"on_each_member's_sign": {"agree": 2, "disagree": 0}, "on_each_pair's_order": {"agree": 1, "disagree": 0}, "mean_difference": 0.655, "mean_absolute_difference_as_percent_of_the_mean_size": 34.0, "mean_absolute_difference_in_changes_between_members_as_percent_of_their_mean_size": 52.4}}}]}